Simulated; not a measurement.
{"formula": "TeCl4", "space_group": "C2/c", "property": "relaxed structure and ground state", "method": {"name": "PBE", "program": "VASP 6.6.1", "in_general": "The crystal is relaxed with density functional theory in VASP, a plane-wave PAW code, using PBE, a GGA functional, with spin. DFT starts from a learned potential's guess (PET-MAD or PET-OMat) where that lies near the starting structure, and from the starting structure too where the guess goes far. A few collinear magnetic orders are tried wherever a moment survives, and the relaxation keeps the starting symmetry unless such an order lowers it. All this is at 0 K, for perfectly ordered crystals, without zero-point energy, spin–orbit coupling, a Hubbard U or long-range dispersion forces. VASP gives the energies, forces and stresses, and our own optimiser moves the atoms and the cell, with the stress corrected for the finite cutoff."}, "caution": "Some of these results are doubtful; see the notes after them.", "structure": {"cell": {"a": 18.895, "b": 10.807, "c": 17.21, "beta": 115.41}, "sites": [["Te", "8f", 0.0016, 0.2378, 0.3789], ["Te", "8f", 0.1288, 0.4746, 0.8091], ["Cl", "8f", 0.0011, 0.4911, 0.8632], ["Cl", "8f", 0.0018, 0.019, 0.3699], ["Cl", "8f", 0.0996, 0.2468, 0.075], ["Cl", "8f", 0.105, 0.2479, 0.5188], ["Cl", "8f", 0.1144, 0.2549, 0.3028], ["Cl", "8f", 0.1202, 0.2555, 0.8043], ["Cl", "8f", 0.2212, 0.4853, 0.7502], ["Cl", "8f", 0.2235, 0.4824, 0.9544]], "relaxed_in": "PBE", "starting_structure": "a measured one from the Crystallography Open Database", "before_relaxation": {"space_group": "C2/c", "cell": {"a": 17.076, "b": 10.404, "c": 15.252, "beta": 116.82}, "sites": [["Te", "8f", 0.0026, 0.233, 0.3911], ["Te", "8f", 0.1421, 0.4726, 0.819], ["Cl", "8f", 0.0004, 0.4872, 0.8784], ["Cl", "8f", 0.0009, 0.0115, 0.3774], ["Cl", "8f", 0.1064, 0.2408, 0.0585], ["Cl", "8f", 0.1166, 0.2384, 0.5472], ["Cl", "8f", 0.1334, 0.2482, 0.3156], ["Cl", "8f", 0.1339, 0.2503, 0.8107], ["Cl", "8f", 0.2426, 0.4855, 0.7566], ["Cl", "8f", 0.2451, 0.4745, 0.9826]]}}, "values": {"volume_Å3_per_atom": 39.68, "density_g_per_cm3": 2.25, "formation_energy_eV_per_atom": -0.656, "band_gap_eV": 3.18, "least_direct_gap_eV": 3.21, "magnetic_order": "none"}, "measured": ["Measured at an unlisted temperature: a = 17.076 Å, b = 10.404 Å, c = 15.252 Å and β = 116.82° (Buss and Krebs, Inorganic Chemistry 10, 2795, 1971; COD 4344202). The relaxed volume is 31.3% larger. In the measured cell, the relaxed fractional coordinates put the farthest atom 0.43 Å from its measured place. One Te atom's 3 nearest Cl in the measured crystal lie at a mean of 2.31 Å, and in the relaxed one the same atoms lie at a mean of 2.37 Å. Either the calculation or the measurement may be at fault, since published coordinates are often much less sure than the cell."], "notes_on_the_results": {"notes": ["Relaxed TeCl₄: space group C2/c, 40 atoms in the primitive cell, 39.68 Å³ per atom, 2.25 g/cm³", "Neighbours: Te1 and Te2 have 6 Cl (3 at 2.37 and 3 at 2.93 to 2.95 Å) [TeCl₃ trigonal pyramid]. Cl1 and Cl5 have 3 Te at 2.93 to 2.95 Å. Cl2, Cl3, Cl4, Cl6, Cl7 and Cl8 have 1 Te at 2.37 Å.", "The strongest bonds, judged by their lengths, form separate Te₄Cl₁₆ groups, and the shortest contact between those is Cl–Cl at 4.14 Å.", "DFT ends in this structure from a learned potential's guess, which lay near the starting structure.", "Formation energy: −0.656 eV per atom, from trigonal Te (space group P3_121) and Cl₂ molecules.", "Magnetism: no moments survive from a start with parallel spins.", "Band gap (PBE): 3.18 eV, indirect, from the zone-boundary point k = (1, 0, 0) to the zone-boundary point k = (0.5, 0.5, 0). The least direct gap is 3.21 eV, at the zone-boundary point k = (0.5, 0.5, 0). Here k is in the reciprocal axes of the conventional cell."], "on_the_method": {"caveats": ["Its layers, chains or molecules are all but unbound in this functional, so its volume probably depends on where the relaxation stopped."]}}, "run_times": {"this_calculation": ["The learned potential PET-MAD, first guess at the structure, which DFT may not use (40 atoms): 17 s on 4 vCPUs (AMD EPYC).", "VASP, PBE single point (40 atoms, 9 k-points, spin-polarised, light settings): 2.4 min on 32 vCPUs (AMD EPYC).", "The learned potential PET-OMat, finite-difference Hessian to precondition DFT's relaxation, 3 runs (40 atoms): 14 to 19 s each on 4 vCPUs (AMD EPYC), summing to 50 s.", "VASP, PBE relaxation, 3 runs (40 atoms): from 14 min (15 k-points, 5 steps) to 19 min (9 k-points, 10 steps) on 32 vCPUs (AMD EPYC), summing to 50 min.", "VASP, PBE single point with band energies (40 atoms, 9 k-points, bands at 66 k-points): 13 min on 32 vCPUs (Intel Xeon).", "Together these used 35 vCPU-hours."]}}